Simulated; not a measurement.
{"formula": "Ge3O4", "space_group": "P4_2/mbc", "property": "quasiparticle band gap", "method": {"name": "G₀W₀ from r²SCAN, without phonons or spin–orbit coupling, but for the values that name the coupling", "program": "dft", "known_error": "In our tests on 25 oxides such as SnO₂, CaO and LaAlO₃, G₀W₀ from r²SCAN missed 12 measured band gaps by 0.4 eV on average, either way, and lay 0.3 above 13 edges of absorption."}, "notes": ["For the gap with spin–orbit coupling, each band edge is moved as the coupling moves it in r²SCAN.", "Excitons absorb light below this gap: by some tens of meV in a covalent semiconductor, by up to several tenths of an eV in an oxide, and by 1 to 4 eV where molecular ions or separate groups, such as NO₂⁻ or VO₄³⁻, hold them.", "The DFT code gives the quasiparticle levels, and our own scripts extrapolate them in plane waves and k-points and interpolate them onto a denser mesh of k-points."], "caution": "Some of these results are doubtful; see the notes after them.", "structure": {"cell": {"a": 8.042, "c": 5.641}, "sites": [["Ge", "4d", 0, 0.5, 0.25], ["Ge", "8h", 0.1479, 0.1674, 0], ["O", "8g", 0.3318, 0.8318, 0.25], ["O", "8h", 0.1023, 0.6203, 0]], "relaxed_in": "r²SCAN", "starting_structure": "a guess, made by putting other elements into another crystal's structure, and relaxing or resizing it with learned potentials"}, "values": {"band_gap_eV": 3.93, "gap_type": "indirect, but nearly direct", "valence_top_at": "M", "conduction_bottom_at": "Γ", "least_direct_gap_eV": 3.96, "least_direct_gap_at": "Γ", "numerical_error_eV": 0.06, "quasiparticle_weight_at_valence_top": 0.79, "quasiparticle_weight_at_conduction_bottom": 0.82, "gap_between_the_same_states_in_r²SCAN_eV": 2.52, "gap_between_the_same_states_with_bare_exchange_eV": 9.6, "band_gap_with_spin_orbit_eV": 3.93, "least_direct_gap_with_spin_orbit_eV": 3.95}, "ground_state": {"method": "r²SCAN", "program": "dft", "energy_above_hull_meV_per_atom": 100, "band_gap_eV": 2.52, "magnetic_order": "none"}, "notes_on_the_results": {"notes": ["Other k-points, in another valley or along a flat band, lie so near an edge in energy that whether the gap is direct is too close to tell. Taken at face value, the valence band is 0.03 eV lower at Γ than at M.", "On 16 k-points, with the screening and the empty bands cut off at 100 eV, G₀W₀'s gap is an unconverged 3.81 eV. Extrapolating the mesh, from 8 and 16 points, changes that by +0.01 eV. Extrapolating the basis, by runs with harder PAW files and cutoffs of up to 260 eV on a coarser mesh, and by a remainder that is fitted to higher cutoffs in small cells, changes it by +0.11 eV. The numerical error is about ±0.06 eV, mostly from the basis.", "Spin–orbit coupling changes r²SCAN's gap by under 0.02 eV.", "The remaining notes are on the crystal's structure and ground state.", "Learned potentials relaxed some other structures of this formula and put them higher, and DFT didn't calculate them, so one may still be lower."]}, "run_times": {"this_property": ["G₀W₀@r²SCAN quasiparticle energies with their ground state, 4 runs (28 atoms): from 33 s (2 k-points, 960 bands, 100 eV screening cutoff) to 2.1 min (2 k-points, 1,888 bands, 165 eV screening cutoff) on 4 vCPUs (AMD EPYC), summing to 4.4 min.", "G₀W₀@r²SCAN quasiparticle energies with their ground state, 2 runs (28 atoms): 14 s (16 k-points, 960 bands, 100 eV screening cutoff) and 1.9 min (2 k-points, 3,605 bands, 260 eV screening cutoff) on 16 vCPUs (AMD EPYC).", "r²SCAN single point with band energies (28 atoms, 24 k-points, bands at 2 k-points): 15 s on 4 vCPUs (AMD EPYC).", "r²SCAN+SOC single point with band energies (28 atoms, 24 k-points, with a search for the band edges over many further k-points): 21 s on 16 vCPUs (AMD EPYC).", "Together these used 59 vCPU-minutes."]}}